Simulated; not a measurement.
{"formula": "La2Co2Ni", "space_group": "C2/m", "property": "magnetic ground state among collinear orders", "method": {"name": "r²SCAN", "program": "dft", "known_error": "On metals of V to Ni other than oxides and halides in our tests, it told rightly whether a magnet has a net moment or is an antiferromagnet in 82 of 96, made strong magnets' net moments 14% too large on average, and gave moments to 13 of 22 that have no magnetic order. Its competing phases and elements may have used any of our builds. Put on one zero, their energies agreed within 0.13 meV per atom in nine of ten, but about one magnetic run in fifty ended in another state."}, "notes": ["The moments are spins alone, and a site's is that within a sphere whose radius is about 0.4 of its atom's shortest bond.", "A label such as La2 counts that element's sites, in the structure's order.", "r²SCAN puts the magnetic metals Cr, Fe and Co too low in energy beside many of their compounds, so one that has been made can seem unstable, most of all where that element is among its competing phases.", "Plain r²SCAN's moments in the antiferromagnetic metals that we tested were about right where the measured ones are large, but 1 to 2 μB too high where those are about 2 μB or less. Plain r²SCAN also gives moments, small or large, to many metals that have no magnetic order."], "caution": "Some of these results are doubtful; see the notes after them.", "values": {"magnetic_order": "antiferromagnetic", "kind_of_order_is_decided_in_this_method": true, "net_moment_μB_per_formula_unit": 0.0, "site_moments_μB": {"La2": [0.05, -0.05], "La1": [0.06, -0.06], "Co": [1.59, -1.59], "Ni1": [0.64, -0.64]}, "list_of_orders": [{"order": "spins opposed in none of the Co–Co pairs at 2.35 Å, none at 4.55 Å and all of the Co–Ni pairs at 4.68 Å", "energy_meV_per_magnetic_atom": -21}, {"order": "the ground state's order (spins opposed in none of the Co–Co pairs at 2.35 Å, half at 4.55 Å and all of the Co–Ni pairs at 4.68 Å)", "energy_meV_per_magnetic_atom": -19.2}, {"order": "spins opposed in none of the Co–Co pairs at 2.35 Å, none at 4.55 Å and half of the Co–Ni pairs at 4.68 Å", "energy_meV_per_magnetic_atom": -12.3}, {"order": "parallel spins", "energy_meV_per_magnetic_atom": 0}, {"order": "spins opposed in all of the Co–Co pairs at 2.35 Å and all at 4.55 Å (0.7 μB on Co and 0.1 μB on Ni)", "energy_meV_per_magnetic_atom": 165}]}, "structure": {"cell": {"a": 10.149, "b": 4.728, "c": 9.118, "beta": 116.57}, "sites": [["La", "4i", 0.3069, 0, 0.8987], ["La", "4i", 0.3189, 0, 0.4138], ["Co", "8j", 0.0014, 0.2469, 0.2383], ["Ni", "2a", 0, 0, 0], ["Ni", "2c", 0, 0, 0.5]], "relaxed_in": "r²SCAN", "starting_structure": "a calculated one from the Alexandria database"}, "ground_state": {"method": "r²SCAN", "program": "dft", "energy_above_hull_meV_per_atom": 68}, "notes_on_the_results": {"notes": ["By their coarse meshes of k-points, the list's energies can be several meV off.", "The crystal's relaxation began in space group C2/m with 5 atoms in the primitive cell, and didn't keep that symmetry.", "Spins are parallel out to 4.33 Å, and opposed in all of the Co–Ni1 pairs at 4.71 Å and in none of the Co–Co pairs at 4.73 Å.", "This is the lowest state found from 18 collinear starts. The list's distances and energies, per magnetic atom, are from rougher runs with fewer k-points, on the structure to which parallel spins first relaxed. With the two compared states relaxed and with the full k-points, this state lies 31 meV per magnetic atom below parallel spins. The order that is lowest in the list ends 13.6 meV per magnetic atom above this one. It seems to lack the change of structure that this one has. So that difference may be no coupling of the spins, and the pattern of the opposed spins is in doubt. The list leaves out further states, from −6.1 up. The atoms that count as magnetic here are all of the Co and half of the Ni.", "Parallel spins gain 5.2 meV per magnetic atom by a distortion that changes the crystal's symmetry, to which an opposed order led, and the comparison allows for that."]}}